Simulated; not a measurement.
{"formula": "Rb4U3NpO12", "space_group": "I4/mmm", "property": "band gap", "method": {"name": "HSE06, without phonons or spin–orbit coupling", "program": "dft", "known_error": "We have no test on such magnets, and in our tests on four magnetic dioxides of actinides HSE06 missed the measured gap by 0.3 eV on average."}, "notes": ["Spin–orbit coupling, which is left out, splits a partly filled f shell, and may change this gap markedly.", "The remaining notes are on the crystal's structure and ground state.", "A partly filled 5f shell has several states in r²SCAN, and a calculation can end in one that is up to 0.1 eV per atom above the lowest, with another gap and another ranking of the magnetic orders. An order of the 5f electrons can distort a crystal far more here than it really does: in our tests it strained a cubic one by 3.5%.", "The ground state's moments on uranium and neptunium are the spins alone, without the orbital moments that spin–orbit coupling brings. The real moments on uranium and neptunium, and their order, may be quite different, or they may vanish.", "r²SCAN puts the filled 5f levels of neptunium too high and the empty ones too low, so the real gap may be much wider than r²SCAN's, as it was by 1.5 to 2 eV in our tests of three dioxides.", "r²SCAN+U can choose the wrong magnetic order, or give one to a crystal that really has none."], "caution": "The crystal's structure or ground state is in some doubt; see the notes after the results.", "values": {"band_gap_eV": 3.09, "gap_type": null, "least_direct_gap_eV": null, "band_gap_with_spin_orbit_eV": null, "sizes_of_the_largest_moments_within_atomic_spheres_μB": {"Np": 1.84, "U": 0.9}}, "structure": {"cell": {"a": 8.662, "c": 8.687}, "sites": [["Rb", "8f", 0.25, 0.25, 0.25], ["U", "2a", 0, 0, 0], ["U", "4c", 0, 0.5, 0], ["Np", "2b", 0, 0, 0.5], ["O", "4d", 0, 0.5, 0.25], ["O", "4e", 0, 0, 0.2389], ["O", "8i", 0.2558, 0, 0], ["O", "8j", 0.2564, 0.5, 0]], "relaxed_in": "r²SCAN+U (U = 1 eV on uranium)", "starting_structure": "a calculated one from the Alexandria database"}, "ground_state": {"method": "r²SCAN+U", "program": "dft", "energy_above_hull_meV_per_atom": 12, "band_gap_eV": 1.22, "band_gap_with_spin_orbit_eV": 1.1, "magnetic_order": "antiferromagnetic"}, "notes_on_the_results": {"notes": ["Whether the gap is direct is left open, since the calculated cell, of 40 atoms, is nearly 8 copies of a smaller one, whose bands it folds together.", "HSE06 with spin–orbit coupling isn't set up here for magnets. The change that the coupling makes in r²SCAN+U would leave a gap of 2.97 eV, but what it does to this partly filled shell there needn't hold in HSE06.", "The remaining notes are on the crystal's structure and ground state.", "The crystal's relaxation began in space group Im-3m with 20 atoms in the primitive cell, and didn't keep that symmetry.", "The ground state's band edges weren't searched for again with spin–orbit coupling, so its gap with that may be too wide."]}, "run_times": {"this_property": ["HSE06 single point with band energies, 2 runs (40 atoms, 3×3×3 k-mesh, bands at 6 k-points, spin-polarised): 18 to 30 min each on 32 vCPUs (Intel Xeon).", "PBEsol+U single point, 2 runs (40 atoms, 4 k-points, spin-polarised): 44 to 80 s each on 4 vCPUs (Intel Xeon).", "PBEsol+U search for the lowest filling of the orbitals (40 atoms, 4 k-points, spin-polarised, light settings): 14 min on 4 vCPUs (Intel Xeon).", "Together these used 26 vCPU-hours."]}}